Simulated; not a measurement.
{"formula": "NaLa2USe6", "space_group": "R3", "property": "relaxed structure and formation energy", "method": {"name": "r²SCAN+rVV10", "program": "dft", "known_error": "On compounds of Pa to Cm in our tests, with or without rVV10, it missed over 50 measured formation enthalpies by 0.07 to 0.08 eV per atom and 147 volumes by 2.2% on average. Its competing phases and elements may have used any of our builds. Put on one zero, their energies agreed within 0.13 meV per atom in nine of ten, but about one magnetic run in fifty ended in another state."}, "notes": ["A learned potential took the relaxation's first steps, and DFT finished it. No distortion of lower symmetry was looked for, except any that an order of spins or orbitals brings, so the crystal may be unstable against one.", "The values with spin–orbit coupling rest on a further run, with no atom moved and the spins started along c. All the others leave it out. With Pa to Cm we haven't tested the coupling's effect on the formation energy against measurement, and it can differ much between functionals and between programs.", "The hull is built from a list of measured and predicted phases of these elements, in the same method. Most of those were relaxed by a learned potential and then loosely by DFT, which in a few left the potential's cell as it was.", "In our tests the cohesive energies of Th to Cm missed by up to 1 eV per atom.", "A label such as La1 counts that element's sites, in the structure's order.", "The formation energy is relative to bcc Na, double hcp La, α-U and trigonal Se.", "Our list of phases has no other structure of this formula, so none was compared.", "A partly filled 5f shell has several states in r²SCAN, and a calculation can end in one that is up to 0.1 eV per atom above the lowest, with another gap and another ranking of the magnetic orders.", "The moments on uranium are the spins alone, without the orbital moment, which opposes the spin and is usually as large or larger. The real moments on uranium, and their order, may be quite different, or they may vanish.", "Uranium has no stable isotope, so this crystal is radioactive.", "Its gap is called direct or indirect in the zone of the magnetic cell, which is twice as large as the crystal's primitive cell and folds its bands. r²SCAN puts the filled 5f levels of uranium too high and the empty ones too low, so the real gap may be much wider than r²SCAN's.", "With spin–orbit coupling a gap in r²SCAN+rVV10 is usually too narrow, so it needn't be nearer the real one than the gap without.", "r²SCAN+rVV10 can choose the wrong magnetic order, or give one to a crystal that really has none."], "caution": "Some of these results are doubtful; see the notes after them.", "structure": {"cell": {"a": 7.42, "c": 19.136}, "sites": [["Na", "3a", 0, 0, 0], ["La", "3a", 0, 0, 0.2072], ["La", "3a", 0, 0, 0.7188], ["U", "3a", 0, 0, 0.5125], ["Se", "9b", 0.0104, 0.7178, 0.6028], ["Se", "9b", 0.0466, 0.3314, 0.1029]], "relaxed_in": "r²SCAN+rVV10", "before_relaxation": {"source": "a calculated one from the Alexandria database", "space_group": "R3", "cell": {"a": 7.471, "c": 19.609}, "sites": [["Na", "3a", 0, 0, 0], ["La", "3a", 0, 0, 0.2045], ["La", "3a", 0, 0, 0.716], ["U", "3a", 0, 0, 0.5142], ["Se", "9b", 0.0007, 0.7147, 0.6034], ["Se", "9b", 0.0421, 0.3342, 0.1059]]}}, "values": {"formation_energy_eV_per_atom": -1.792, "energy_above_hull_meV_per_atom": 115, "cohesive_energy_eV_per_atom": 4.97, "band_gap_eV": 1.39, "gap_is_direct": true, "least_direct_gap_eV": 1.39, "density_g_per_cm3": 5.53, "volume_Å3_per_atom": 30.42, "magnetic_order": "antiferromagnetic", "kind_of_order_is_decided_in_this_method": true, "net_moment_μB_per_formula_unit": 0.0, "formation_energy_with_spin_orbit_eV_per_atom": -1.804, "band_gap_with_spin_orbit_eV": 1.19, "dimensions_of_bonding": 3, "is_polar": true, "nearest_neighbours_Å": {"U–Se": 2.75, "Na–Se": 2.88, "La–Se": 2.96}, "neighbours": {"Na": "6 Se (3 at 2.88 and 3 at 3.03 Å) [NaSe₆ octahedron, angles 82 to 103°]", "La1": "6 Se (3 at 2.96 and 3 at 3.05 Å) [LaSe₆ octahedron, angles 78 to 105°]", "La2": "6 Se (3 at 2.99 and 3 at 3.08 Å) [LaSe₆ octahedron, angles 74 to 110°]", "U": "6 Se at 2.75 Å [USe₆ octahedron, angles 85 to 94°]", "Se1": "1 U at 2.75 Å, 1 Na at 2.88 Å and 2 La at 2.96 and 3.08 Å", "Se2": "1 U at 2.75 Å, 2 La at 2.99 and 3.05 Å and 1 Na at 3.03 Å"}, "shortest_distances_of_other_pairs_Å": {"La–U": 3.95, "Na–La": 3.97}, "lowest_mixture_of_other_formulas": [{"formula": "La2USe5", "space_group": "Pnma", "share_of_atoms": 0.4, "formation_energy_eV_per_atom": -2.096, "structure_is_from": "the Materials Project"}, {"formula": "LaSe2", "space_group": "P2_1/c", "share_of_atoms": 0.3, "formation_energy_eV_per_atom": -2.043, "structure_is_from": "the Materials Project"}, {"formula": "Na2USe3", "space_group": "C2/m", "share_of_atoms": 0.3, "formation_energy_eV_per_atom": -1.519, "structure_is_by_analogy": true}], "energy_above_that_mixture_meV_per_atom": 115}, "notes_on_the_results": {"notes": ["Through its 6 Se, Na shares a face with 1 La, edges with 3 La, and corners with 3 La and 6 U. Through its 6 Se, La1 shares a face with 1 Na, edges with 3 U, and corners with 3 Na and 6 La (La–Se–La 119 to 130°). Through its 6 Se, La2 shares a face with 1 U, edges with 3 Na, and corners with 6 La (La–Se–La 119 to 130°) and 3 U. Through its 6 Se, U shares a face with 1 La, edges with 3 La, and corners with 6 Na and 3 La.", "Its band edges weren't searched for again with spin–orbit coupling, so its gap with that may be too wide."]}, "run_times": {"relaxation_and_ground_state": ["The learned potential PET-OMat, first guess at the structure, which DFT may not use (10 atoms): 9 s on 4 vCPUs (AMD EPYC).", "r²SCAN+rVV10 single point, 5 runs: from 12 s (10 atoms, 25 k-points, light settings) to 41 s (20 atoms, 16 k-points, spin-polarised, light settings) on 4 vCPUs (Intel Xeon), summing to 2.0 min.", "r²SCAN+rVV10 single point, 5 runs (spin-polarised): from 6 s (20 atoms, 16 k-points, light settings) to 20 s (10 atoms, 128 k-points) on 16 vCPUs, summing to 75 s.", "r²SCAN+rVV10 relaxation (10 atoms, 3×3×3 k-mesh, spin-polarised, 9 steps): 1.9 min on 16 vCPUs (Intel Xeon).", "r²SCAN+rVV10 single point with band energies, 3 runs (20 atoms, spin-polarised): from 22 s (16 k-points, bands at 10 k-points) to 89 s (64 k-points, bands at 39 k-points) on 16 vCPUs (Intel Xeon), summing to 3.1 min.", "r²SCAN+rVV10+SOC single point with band energies (20 atoms, 16 k-points, bands at 10 k-points): 46 s on 16 vCPUs (Intel Xeon).", "Together these used 2.0 vCPU-hours."]}}